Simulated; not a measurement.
{"formula": "Ca2Ga2Se2S3", "space_group": "P-3m1", "property": "spin–orbit splittings at the band edges", "method": {"name": "r²SCAN with spin–orbit coupling", "program": "dft", "known_error": "In our tests on 11 semiconductors with no atom heavier than tellurium, r²SCAN's split-off energies were typically 5% under the measured ones (in Carrier and Wei, arXiv:cond-mat/0403409), while its gaps are usually too narrow, and its spin splittings have had only one test against measurement (Sakano et al., arXiv:1205.3005)."}, "notes": ["The bands, and so the gap, were made self-consistent with spin–orbit coupling, with no atom moved.", "The crystal has an inversion, which with time reversal keeps every level twofold, so no band's spins are split.", "The remaining notes are on the crystal's structure and ground state.", "The gap in r²SCAN+rVV10 is typically 20 to 30% too narrow, by our tests."], "values": {"r²SCAN_gap_without_the_coupling_eV": 1.33, "r²SCAN_gap_with_the_coupling_eV": 1.3, "valence_top_at": "Γ", "conduction_bottom_at": "Γ", "valence_spin_splitting_meV": 0, "valence_spin_splitting_coefficient_α_eV_Å": 0, "conduction_spin_splitting_meV": 0, "conduction_spin_splitting_coefficient_α_eV_Å": 0}, "structure": {"cell": {"a": 3.933, "c": 16.138}, "sites": [["Ca", "2d", "1/3", "2/3", 0.1033], ["Ga", "2d", "1/3", "2/3", 0.6662], ["Se", "2d", "1/3", "2/3", 0.3991], ["S", "1a", 0, 0, 0], ["S", "2d", "1/3", "2/3", 0.8012]], "relaxed_in": "r²SCAN+rVV10", "starting_structure": "a calculated one, made by putting other elements into a structure from the Materials Project or the Crystallography Open Database and relaxing it with the learned potential PET-OMat"}, "ground_state": {"method": "r²SCAN+rVV10", "program": "dft", "energy_above_hull_meV_per_atom": 35, "magnetic_order": "none"}, "notes_on_the_results": {"notes": ["Without the coupling, neither edge is a threefold level that lies clear of the other bands, so no split-off energy is given."]}, "run_times": {"this_property": ["r²SCAN single point, 2 runs (9 atoms): 5 s (225 k-points) and 7 s (72 k-points) on 4 vCPUs.", "r²SCAN single point with band energies, 2 runs (9 atoms, 72 k-points): 4 s (bands at 3 k-points) and 9 s (bands at 55 k-points) on 4 vCPUs (AMD EPYC 9R45).", "r²SCAN+SOC single point with band energies (9 atoms, 72 k-points, with a search for the band edges over many further k-points): 8 s on 16 vCPUs (AMD EPYC).", "Together these used 3.8 vCPU-minutes."]}}